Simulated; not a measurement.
{"formula": "AlSbO4", "space_group": "Cmmm", "property": "refractive index and optical absorption", "method": {"name": "r²SCAN by independent particles, moved to HSE06's gap, without excitons, local fields, phonons or spin–orbit coupling", "program": "dft", "known_error": "In our tests on 54 crystals with direct gaps over 1.2 eV, it missed the refractive index measured below the gap by 3% on average, while Abbe numbers were about a quarter too high, and absorption near the edge was often only half the measured."}, "notes": ["If p, d or f levels of Sb form a band edge, spin–orbit coupling mixes them, which can brighten a weak or forbidden transition, though not one that parity forbids, and can shrink the spread between polarisations.", "The onsets share the error of HSE06's gap. In our tests on 31 oxides and halides of Zn, Cd, Ga, In, Ge, Sn or Sb, HSE06's gap was nearly always narrower than the measured one, by 0.55 eV on average.", "The remaining notes are on the crystal's structure and ground state.", "The gap in r²SCAN is typically 20 to 30% too narrow, by our tests."], "values": {"refractive_index_at_long_wavelengths": 1.86, "electronic_permittivity": 3.48, "refractive_index_at_589_nm": 1.89, "refractive_index_at_589_nm_by_polarisation": {"along a": 1.91, "along b": 1.84, "along c": 1.92}, "birefringence_at_long_wavelengths": 0.075, "birefringence_at_589_nm": 0.075, "abbe_number": 48, "onset_of_direct_absorption_at_1_per_μm_eV": 4.55, "onset_above_band_gap_eV": 0.73, "onset_of_direct_absorption_at_10_per_μm_eV": 5.68, "direct_absorption_at_589_nm_per_μm": 0, "efficiency_of_an_ideal_solar_cell_0.5_μm_thick_by_direct_absorption_percent": 0.0}, "structure": {"cell": {"a": 6.287, "b": 6.453, "c": 3.016}, "sites": [["Al", "2a", 0, 0, 0], ["Sb", "2c", 0.5, 0, 0.5], ["O", "4h", 0.1895, 0, 0.5], ["O", "4i", 0, 0.2984, 0]], "relaxed_in": "r²SCAN", "starting_structure": "a calculated one from the Materials Project"}, "ground_state": {"method": "r²SCAN", "program": "dft", "energy_above_hull_meV_per_atom": 8, "magnetic_order": "none"}, "notes_on_the_results": {"notes": ["Every transition is moved up by 1.11 eV, which makes the least direct gap 3.82 eV, as in HSE06. That is also its band gap.", "The transition across r²SCAN's least direct gap, at Γ, is forbidden or nearly so: its Kane energy 2|p|²/m is under 0.01 eV. The first transition at that point whose mean Kane energy is 1 eV or more lies 0.68 eV higher.", "Direct absorption that is under 1 per μm, but can still matter in a thick piece, begins at the least direct gap of 3.82 eV.", "Some polarisation reaches 1 per μm at 4.50 eV, and at 5.41 eV all of them do, a spread of 0.91 eV. By axis, it is first reached at 4.75 eV along a, 4.50 eV along b and 5.41 eV along c.", "Up to 11 eV, the mean ε₂, smoothed by 0.1 eV, has a peak of 2.1 at 8.2 eV.", "The remaining notes are on the crystal's structure and ground state.", "The crystal lies 8 meV per atom above another structure of this formula, one from OQMD in space group I4_1md."]}, "run_times": {"this_property": ["HSE06 single point with band energies (6 atoms, 200 k-points, bands at 1 k-point): 7 s on 16 vCPUs (AMD EPYC).", "r²SCAN single point with independent-particle optics, 2 runs (6 atoms, 252 k-points): 5 s (1 k-point for the optics, 10 empty bands) and 62 s (16 empty bands, k·p interpolation between the k-points) on 4 vCPUs (AMD EPYC).", "Together these used 6.3 vCPU-minutes."]}}